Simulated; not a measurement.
{"formula": "BaNb2O6", "space_group": "C222_1", "property": "elastic stiffness", "method": {"name": "r²SCAN, from the stresses under strains of about 1% with the atoms relaxed, at 0 K", "program": "dft", "known_error": "In our tests of r²SCAN on semiconductors and insulators without moments, the bulk modulus was typically 6% from the measured one (167 crystals), and the shear modulus 4%, mostly too high (57)."}, "notes": ["The constants are the independent ones, in Voigt's notation, with x along a and y in the plane of a and b.", "The first three moduli are a polycrystal's, as Hill's means of Reuss's and Voigt's bounds, and they give the sound speeds and the Debye temperature. The hydrostatic bulk modulus is a single crystal's, in the limit of zero pressure. The minimum conductivity is Cahill's estimate of what vibrations alone would carry in the same solid fully disordered, at high temperature, and isn't the crystal's.", "An elastically stable crystal can still have unstable vibrations.", "The remaining notes are on the crystal's structure and ground state.", "A real form can lie above another if it is made at high pressure or temperature. DFT can also misrank two forms, as r²SCAN puts rutile above anatase, and hcp Co above bcc.", "In a wide-gap oxide of Ti, V, Nb, Ta, Mo or W, the gap in r²SCAN is typically 0 to 15% below the measured edge of absorption, by our tests."], "values": {"bulk_modulus_GPa": 97.0, "shear_modulus_GPa": 59.2, "young_modulus_GPa": 148, "poisson_ratio": 0.25, "elastically_stable": true, "elastic_constants_GPa": {"C11": 158, "C12": 39.2, "C13": 30.7, "C22": 226, "C23": 86.7, "C33": 202, "C44": 42.2, "C55": 59.5, "C66": 58.7}, "density_g_per_cm3": 5.61, "hydrostatic_bulk_modulus_GPa": 94.1, "bulk_modulus_bounds_GPa": [94.1, 99.9], "shear_modulus_bounds_GPa": [57.7, 60.7], "universal_anisotropy_index": 0.32, "bulk_over_shear_modulus": 1.64, "young_moduli_along_x_y_z_GPa": [150, 185, 167], "linear_compressibilities_along_x_y_z_per_TPa": [5.13, 2.31, 3.19], "longitudinal_sound_speed_km_per_s": 5.6, "transverse_sound_speed_km_per_s": 3.25, "mean_sound_speed_km_per_s": 3.61, "debye_temperature_K": 448, "minimum_lattice_thermal_conductivity_W_per_m_K": 1.2}, "measured": ["Measured on Ba(NbO3)2 (phase not stated): density 5.44 g/cm³.", "Measured on BaNb2O6 (orthorhombic): density 5.44 g/cm³ (298 K)."], "structure": {"cell": {"a": 7.821, "b": 12.28, "c": 10.34}, "sites": [["Ba", "4b", 0, 0.0735, 0.25], ["Ba", "4b", 0, 0.6304, 0.25], ["Nb", "8c", 0.2284, 0.3617, 0.0722], ["Nb", "8c", 0.2318, 0.1431, 0.9228], ["O", "4a", 0.1979, 0, 0], ["O", "4a", 0.8089, 0, 0], ["O", "8c", -0.0003, 0.3799, 0.4649], ["O", "8c", -0.0021, 0.1589, 0.6146], ["O", "8c", 0.2197, 0.201, 0.3914], ["O", "8c", 0.2147, 0.4189, 0.25], ["O", "8c", 0.2191, 0.2035, 0.1078]], "relaxed_in": "r²SCAN", "starting_structure": "a measured one from the Crystallography Open Database"}, "ground_state": {"method": "r²SCAN", "program": "dft", "energy_above_hull_meV_per_atom": 7, "magnetic_order": "none"}, "notes_on_the_results": {"notes": ["The remaining notes are on the crystal's structure and ground state.", "The crystal lies 7 meV per atom above another structure of this formula, a measured one (COD 1534920) in space group P2_1/c."]}, "run_times": {"this_property": ["r²SCAN relaxation in a fixed cell for the elastic constants, 7 runs (36 atoms, 48 k-points): from 33 s (4 steps) to 75 s (7 steps) on 16 vCPUs (AMD EPYC), summing to 7.1 min."]}}